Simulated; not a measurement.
{"formula": "CaFe3Ti4O12", "space_group": "Im-3", "property": "surface energy and band edges", "of": {"face": "(2 1 1)", "terminations": ["O, with O at 0.26 Å and Fe2Ti2O2 at 0.53 Å beneath it as cut", "O, with O at 0.32 Å and O at 0.42 Å beneath it as cut"]}, "method": {"name": "r²SCAN+U (U = 2.5 eV on Fe and 1.4 eV on Ti) on a slab, with HSE06 for the band edges that are marked so", "program": "dft", "known_error": "Magnets with a gap are untested, and on ten faces of other crystals ionisation energies were on average 0.8 eV too low in r²SCAN and 0.4 eV off in HSE06, and up to 1.7 and 1.1 too low. No slab in those tests had a U."}, "notes": ["Those differ slightly, which adds to the error of any difference between the runs, and can by itself fail a check.", "The slab was started in the crystal's magnetic order, and no other was tried at the face.", "The band edges are the crystal's own, and leave out the face's states in the gap, which either side may hold.", "The moments are sizes, for each element's outermost atoms, however deep those lie. Each is within a sphere whose radius is about 0.4 of its atom's shortest bond, so a change in that bond at the face changes the value by that alone.", "The cut breaks 11.7 Ti–O (1.96 Å), 7.3 Ca–O (2.64 Å) and 4.4 Fe–O (2.06 Å) bonds per nm², besides 7.3 Fe–O (2.78 Å) contacts, for the two new faces together.", "The slab's two sides differ, so its energy and stress are their means, and any pair of numbers is in the order of the terminations.", "The slab is bare and stoichiometric. A learned potential (PET-OMat) chose its cut and starting positions, from which r²SCAN+U relaxed it, with its middle held. A reconstruction may have been missed.", "The remaining notes are on the crystal's structure and ground state.", "The measured crystal that matches it was made under high pressure, and may be only metastable at normal pressure.", "In our tests on oxides, the gap in r²SCAN with a U missed measured ones by 0.5 eV on average, and was about as often too wide as too narrow.", "r²SCAN+U can choose the wrong magnetic order, or give one to a crystal that really has none."], "caution": "Some of these results are doubtful; see the notes after them.", "values": {"mean_surface_energy_J_per_m2": 1.5, "ionisation_energy_eV": [4.89, 6.08], "electron_affinity_eV": [3.34, 4.54], "ionisation_energy_hse06_eV": [5.1, 6.31], "electron_affinity_hse06_eV": [3.09, 4.29], "empty_surface_states_below_conduction_bottom_eV": 0.32, "mean_tensile_surface_stress_averaged_over_directions_N_per_m": 0.0, "outer_atoms_move_out_from_slab_middle_A": [{"O": 0.04}, {"O": 0.27}], "moment_within_spheres_of_topmost_atoms_μB": [{"Fe": 3.28}, {"Fe": 3.29}], "their_moment_within_spheres_in_the_crystal_μB": [{"Fe": 3.42}, {"Fe": 3.42}]}, "structure": {"cell": {"a": 7.48}, "sites": [["Ca", "2a", 0, 0, 0], ["Fe", "6b", 0, 0.5, 0.5], ["Ti", "8c", 0.25, 0.25, 0.25], ["O", "24g", 0, 0.1882, 0.2986]], "relaxed_in": "r²SCAN+U (U = 2.5 eV on Fe and 1.4 eV on Ti)", "starting_structure": "a measured one from the Crystallography Open Database", "slab": {"atoms": 120, "thickness_A": 18.3, "surface_cell": {"a": 6.48, "b": 10.58, "gamma": 90.0}}}, "ground_state": {"method": "r²SCAN+U", "program": "dft", "energy_above_hull_meV_per_atom": 29, "magnetic_order": "ferromagnetic", "kind_of_order_is_decided_in_this_method": false}, "notes_on_the_results": {"notes": ["Relaxing moves O atoms by up to 1.4 Å, so the values are of a face that has rearranged, and may no longer end as it was cut.", "In HSE06 the crystal and the slab may have their open shells in different states, so its band edges are less sure.", "In the slab's middle, the orbitals that have a U started from the crystal's own filling. Near its faces they went on from a thinner slab's, which had started from that too. The free atoms were slightly shaken. Some or all of the outer Fe ions ended in another filling than the crystal's. The outer ions' other fillings weren't searched, and one may lie lower.", "The remaining notes are on the crystal's structure and ground state.", "The magnetic order is undecided, since the lowest states are too close to rank with confidence.", "The gap depends on the order: in r²SCAN+U and on the same k-points, another state, with opposed spins and no net moment, has a gap that is 0.12 eV wider."]}, "run_times": {"this_property": ["The learned potential PET-OMat, first guess at the structure, which DFT may not use (20 atoms): 8 s on 4 vCPUs (Intel Xeon).", "The learned potential PET-OMat, screening and relaxations of candidate slabs, 4 runs: from 1.8 min (at most 96 atoms, 1 face) to 10 min (at most 200 atoms, 5 faces) on 16 vCPUs, summing to 18 min.", "r²SCAN+U single point, 3 runs (spin-polarised, cell with vacuum): from 25 min (60 atoms, 16 k-points) to 10 h (120 atoms, 54 k-points) on 32 vCPUs (Intel Xeon), summing to 11 h.", "r²SCAN+U single point (100 atoms, 9 k-points, spin-polarised, cell with vacuum): 16 min on 16 vCPUs (Intel Xeon).", "r²SCAN+U single point, 4 runs (20 atoms, spin-polarised): from 44 s (64 k-points) to 88 s (144 k-points) on 4 vCPUs (Intel Xeon), summing to 4.0 min.", "r²SCAN+U single point, 7 runs (spin-polarised): from 61 s (80 atoms, 8 k-points, cell with vacuum) to 6.6 min (20 atoms, 1,188 k-points) on 16 vCPUs, summing to 22 min.", "r²SCAN+U single point (120 atoms, 8 k-points, spin-polarised, cell with vacuum): 27 min on 32 vCPUs (Intel Xeon).", "r²SCAN+U relaxation in a fixed cell, 7 runs (spin-polarised): from 85 s (20 atoms, 63 k-points, 5 steps) to 37 min (60 atoms, 9 k-points, cell with vacuum, 13 steps) on 16 vCPUs (Intel Xeon), summing to 90 min.", "r²SCAN+U single point, with its SCF unconverged (120 atoms, 54 k-points, spin-polarised, cell with vacuum): 2.7 h on 32 vCPUs (AMD EPYC).", "r²SCAN+U single point, out of memory (120 atoms, 54 k-points, spin-polarised, cell with vacuum): 26 s on 32 vCPUs (AMD EPYC).", "r²SCAN+U single point with band energies (120 atoms, 8 k-points, bands at 17 k-points, spin-polarised, cell with vacuum): 12 min on 16 vCPUs (Intel Xeon).", "r²SCAN+U single point with band energies (20 atoms, 32 k-points, bands at 1 k-point, spin-polarised): 16 s on 4 vCPUs (Intel Xeon).", "HSE06 single point (20 atoms, 32 k-points, spin-polarised): 39 s on 16 vCPUs (AMD EPYC).", "PBEsol+U single point, 2 runs (20 atoms, 3×3×3 k-mesh, spin-polarised): 8 to 10 s each on 4 vCPUs.", "PBEsol+U search for the lowest filling of the orbitals (20 atoms, 3×3×3 k-mesh, spin-polarised, light settings): 65 s on 4 vCPUs (Intel Xeon 6975P-C).", "HSE06 single point (20 atoms, 32 k-points, spin-polarised): 41 s on 16 vCPUs (Intel Xeon).", "HSE06 single point (80 atoms, 4 k-points, spin-polarised, cell with vacuum): 90 min on 32 vCPUs (Intel Xeon).", "Together these used 556 vCPU-hours.", "These runs were for 3 cuts of its faces together."]}}